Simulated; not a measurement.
{"formula": "CaP2O6", "space_group": "Cc", "property": "point defect", "of": {"defect": "Y on Ca's site", "site": ["Ca", "4a", 0.2429, 0.3096, 0.5157]}, "method": {"name": "HSE06 supercell at one k-point, with the atoms held where r²SCAN left them after a search in PBEsol, and corrected for its size", "program": "VASP 6.6.1, with our DFT code for the band gap and the permittivities, and pydefect 0.10.1 for the correction"}, "notes": ["This Y has its usual valence at a charge of +1, so at −1 the last electrons may be trapped on the host's atoms beside it. Only the nearest neighbours are listed, so longer bonds may be left out.", "The remaining notes are on the crystal's structure and ground state.", "A real form can lie above another if it is made at high pressure or temperature. DFT can also misrank two forms, as r²SCAN puts rutile above anatase, and hcp Co above bcc.", "The gap in r²SCAN is typically 20 to 30% too narrow, by our tests."], "caution": "Some of these results are doubtful; see the notes after them.", "values": {"host_band_gap_eV": 7.69, "stable_charges": null, "transition_levels": [{"charges": "+1/-1", "above_valence_band_eV": null, "below_conduction_band_eV": null}]}, "structure": {"cell": {"a": 13.694, "b": 20.015, "c": 6.757, "beta": 94.62}, "sites": [["Ca", "4a", 0, 0.0526, 0], ["Ca", "4a", -0.0005, 0.432, 0.508], ["Ca", "4a", 0.2429, 0.3096, 0.5157], ["Ca", "4a", 0.2569, 0.1919, 0.9923], ["P", "4a", 0.0733, 0.2939, 0.1738], ["P", "4a", 0.0854, 0.1681, 0.6642], ["P", "4a", 0.1696, 0.0703, 0.3736], ["P", "4a", 0.1854, 0.4452, 0.8353], ["P", "4a", 0.3173, 0.445, 0.1964], ["P", "4a", 0.3497, 0.0674, 0.6288], ["P", "4a", 0.4196, 0.1774, 0.3646], ["P", "4a", 0.4368, 0.3131, 0.8367], ["O", "4a", 0.0163, 0.2299, 0.2362], ["O", "4a", 0.0295, 0.3059, 0.951], ["O", "4a", 0.0558, 0.3516, 0.3047], ["O", "4a", 0.0768, 0.146, 0.873], ["O", "4a", 0.1029, 0.0159, 0.2922], ["O", "4a", 0.109, 0.4895, 0.9065], ["O", "4a", 0.1126, 0.1048, 0.5414], ["O", "4a", 0.1565, 0.2236, 0.6451], ["O", "4a", 0.1522, 0.3902, 0.6963], ["O", "4a", 0.1785, 0.2745, 0.1696], ["O", "4a", 0.2069, 0.1196, 0.2351], ["O", "4a", 0.2505, 0.4124, 0.0183], ["O", "4a", 0.2586, 0.0347, 0.502], ["O", "4a", 0.2658, 0.4856, 0.7288], ["O", "4a", 0.3183, 0.1124, 0.7867], ["O", "4a", 0.3172, 0.4007, 0.3732], ["O", "4a", 0.3396, 0.2787, 0.8297], ["O", "4a", 0.3515, 0.2301, 0.4209], ["O", "4a", 0.4037, 0.1073, 0.4674], ["O", "4a", 0.4174, 0.0121, 0.6981], ["O", "4a", 0.4175, 0.4629, 0.1406], ["O", "4a", 0.4217, 0.1623, 0.1483], ["O", "4a", 0.4393, 0.3802, 0.745], ["O", "4a", 0.4789, 0.3134, 0.0656]], "relaxed_in": "r²SCAN", "starting_structure": "a measured one from the Crystallography Open Database"}, "ground_state": {"method": "r²SCAN", "program": "our DFT code", "energy_above_hull_meV_per_atom": 18, "magnetic_order": "none"}, "notes_on_the_results": {"notes": ["Charges from +1 to −1 were calculated, in a supercell of 144 atoms whose images lie 13.5 Å apart. There, at one mean-value k-point, away from Γ, VASP relaxed 14 defect structures with PBEsol, and then, with r²SCAN, the best at each charge that the defect held. A relaxation stops, often at its first step in the second functional, once it is predicted to gain under 4 meV more in the first or 8 meV in the second, and that gain is counted. One that runs out of steps may have up to 50 meV left. The size correction (after Kumagai and Oba) uses a static permittivity of 5.8 to 13.6 by axis. Of three sites it is on the one that is lowest at a charge of +1, by 0.03 and 0.05 eV in PBEsol. Its other charges were started only there, and on another site its levels may differ. Of the four sites that Ca has, only three were calculated.", "VASP then ran HSE06 on three of the defect's structures and on the perfect cell, with the atoms held. Those are the states that were stable in r²SCAN or might become so, and the hybrid hasn't tested any other charge. The valence-band top is the perfect cell's highest level, moved by r²SCAN's step from its k-point to the true top, and the gap of 7.7 eV is HSE06's by our DFT code.", "The study in r²SCAN has these doubts. At a charge of −1, but for the move of the conduction-band bottom to HSE06's, electrons are bound hardly more deeply than in the perfect crystal, if at all, and may lie on the host. So that charge isn't counted. Whether a charge more negative than +1 is stable isn't known, since that turns on an energy that this method can't give. The hybrid ran only on its structures, so a level beside a charge of −1 isn't settled here either.", "As the Fermi level rises through the gap, the defect's charge seems to go from +1 to −1. (+1/−1) isn't settled, and came out 5.66 eV above the valence-band top and 2.03 eV below the conduction-band bottom. It takes more than one electron at once (negative U), and there the charge 0 lies 1.05 eV higher.", "Counting from the valence-band top, the study from r²SCAN's energies, in the same gap, has (+1/−1) at 5.56 eV. Not all of that study's levels are settled.", "At a charge of +1, it has 6 O at 2.22 to 2.42 Å, where Ca had 6 O at 2.30 to 2.53 Å. At a charge of −1, it has 7 O at 2.27 to 2.55 Å, where Ca had 6 O at 2.30 to 2.53 Å, and 2 O atoms have moved 1.0 to 1.3 Å away from the defect's site.", "HSE06 often makes so wide a gap too narrow, by a few tenths of an eV or, in the widest, by over 2 eV, so levels may lie further from one edge or both than is given, and one just inside the true gap may be missed.", "The remaining notes are on the crystal's structure and ground state.", "The crystal lies 18 meV per atom above another structure of this formula, a measured one (COD 4000621) in space group Cc too but with its atoms arranged differently."], "on_the_method": {"known_error": "Twenty donors' levels were 0.13 eV from measured ones on average, but the eight deeper than 0.1 eV were 0.3 off and the worst 1.2."}}, "run_times": {"this_property": ["Our DFT code, r²SCAN single point (72 atoms, 12 k-points): 14 s on 16 vCPUs (AMD EPYC).", "Our DFT code, HSE06 single point with band energies (72 atoms, 6 k-points, bands at 1 k-point): 6.5 min on 32 vCPUs (AMD EPYC).", "Our DFT code, r²SCAN single point with band energies (72 atoms, 24 k-points, bands at 4 k-points): 42 s on 16 vCPUs (AMD EPYC).", "Our DFT code, r²SCAN DFPT Γ-point phonons, permittivity and Born charges with their ground state (72 atoms, 12 k-points, further k-points of its own for the field's response): 9.6 min on 16 vCPUs (AMD EPYC).", "pydefect, finite-size charge corrections, 15 runs: 2 to 3 s each on 4 vCPUs (AMD EPYC), summing to 38 s.", "Its runs, timed or not, include those on the perfect crystal, and the semilocal search for the defect's structures."]}}